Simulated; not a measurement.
{"fragment": "CH3CH(CH3)O", "formula": "C3H7O", "face": "TiN(100)", "about": "Part of a network of reactions for the thermal atomic layer deposition of TiN on itself. The slab was cut from the crystal at rev-vdW-DF2's lattice (a = 4.230 Å), and is 6.4 Å thick, with its lowest 50% of atoms held and N and Ti outermost. In rev-vdW-DF2 it had the lowest surface energy of 6 endings with the film's own formula, of 6 low-index faces that aren't polar, each in its smallest cell. In rev-vdW-DF2's tests of this slab with Cl, CO and an adatom, a finer k-mesh than the energies' moved an energy of adsorption by up to 0.03 eV (1.4%), a wider cell (where the site was the same) by 0.010 eV (0.5%), and more held layers by 0.12 eV (6.2%), where the percentages are of those energies' mean size. Its low work function can bring the program's warning of density in the vacuum, but 7.5 Å more vacuum moved the energies of NH₃, NH₂ and Br by under 0.001 eV (0.1% of their binding). Vibrations are taken on a rigid slab, so by the reduced mass the stretch of a bond to one of its N, other than H's, can be a quarter or more too low.", "method": "Plane-wave PAW DFT. rev-vdW-DF2 made the structures and vibrations, from starts that learned potentials proposed, and r²SCAN+rVV10, optB88-vdW and RPBE are single points on those structures. optB88-vdW is close kin to rev-vdW-DF2, so their agreement shows little, and RPBE has no dispersion, so it binds large fragments too weakly. A star marks what is adsorbed. Each fragment is alone in its cell on a clean face, where a film that grows is crowded and rough. Energies are electronic, with no zero-point energy unless they say so. The slab is Ti48N48, with its lowest 48 atoms held, in a cell of 1.07 nm² by 25 Å, with a dipole correction. Its k-mesh is 2×2 shifted for structures and 3×3 for energies, which are extrapolated from a Gaussian smearing of 0.2 eV. Each energy had a search for lower electronic states. rev-vdW-DF2's also tested for a magnet, and the other methods have spin only where it found one. Free molecules and solids were relaxed in rev-vdW-DF2 too, in cells and meshes of their own, and each method has one cutoff for them and the slab. Atoms count as bonded within 1.22 times the sum of their covalent radii plus 0.1 Å, and hollows of different stacking aren't told apart. Wavenumbers are with the slab held still, so by the reduced mass the stretch of a bond to one of its atoms is too low, by up to about half where that atom is much the lighter.", "search": "The learned potential PET-MAD relaxed 112 starts, which were made by docking it at random sites. It then tried 64 changes to the lowest. Another learned potential relaxed 144 more starts. DFT relaxed 4 of the proposed structures.", "known_errors": ["Against 9 binding energies of H, O and small molecules on Ru, Rh and Ir, derived from measurements, the mean absolute error was 0.33 eV (29% of the mean size) in rev-vdW-DF2, 0.49 (43%) in r²SCAN+rVV10, 0.33 (29%) in optB88-vdW and 0.29 (25%) in RPBE. In rev-vdW-DF2, all of them were too strong. RPBE's error is mostly that of NH₃ and two alkanes, which it binds too weakly or not at all. In rev-vdW-DF2, 7 differences between them of over 0.2 eV (0.61 on average) were 25% off, and 100% had the right sign. So rev-vdW-DF2 missed our pass mark (0.2 eV and 25%, with differences under 50% off and 85% right in sign). Trends between faces are barely tested. No measured case had a halogen, a precursor or a large ligand, or was on Mo or a compound.", "A random 75 early fragments were searched again, about three times as hard and from another seed. In rev-vdW-DF2 that found a state over 0.1 eV lower (3% of a mean formation energy) in 6 of them, by at most 0.8 eV. The larger ones among them had had about 50 to 65 starts on PET-MAD, where later ones have 112."], "first_starts_that_became_something_else_on_PET-MAD": {"CH3C(CH3)O* + H*": 1}, "formation_energy_eV": {"reaction": "3 CH4(g) + H2O(g) → CH3CH(CH3)O* + 3.5 H2(g)", "rev-vdW-DF2": 0.84, "r²SCAN+rVV10": 0.87, "optB88-vdW": 0.64, "RPBE": 1.94, "range": "1.30 eV, 121% of their mean size (0.23 eV without RPBE)", "signs": "agree"}, "in_rev-vdW-DF2": {"bonded": "O to 1 Ti", "bonds_to_the_slab_Å": {"O11–Ti(s)": [1.86]}, "own_bonds_Å": {"C1–C5": 1.53, "C5–C7": 1.53, "C5–O11": 1.4}, "bader_charge_e": -0.59, "bader_charges_e": {"C1": 0.03, "C5": 0.58, "C7": 0.03, "O11": -1.1}, "work_function_eV": {"clean": 3.17, "with_it": 3.29}, "d_band_centre_of_the_bonded_atoms_when_clean_eV": 0.79, "largest_move_of_a_slab_atom_Å": 0.31, "wavenumbers_cm-1": "36 52 66 126 172 229 236 292 406 436 561 829 884 908 971 1106 1108 1147 1271 1289 1333 1350 1422 1429 1434 1449 2654 2930 2933 2999 3002 3007 3013", "structure_Å": "C1 0.00 0.00 3.72; H2 -0.75 0.48 3.07; H3 -0.52 -0.72 4.37; H4 0.47 0.78 4.34; C5 1.06 -0.69 2.87; H6 0.54 -1.48 2.25; C7 2.12 -1.41 3.71; H8 2.66 -0.68 4.33; H9 1.66 -2.17 4.36; H10 2.85 -1.91 3.05; O11 1.67 0.24 2.02; Ti(s) 1.76 0.36 0.16"}, "run_times": ["a search for a fragment's poses with the learned potential PET-MAD (107 atoms): 1,323 s on 16 vCPUs (Intel Xeon).", "relaxations with a learned potential, and not DFT (107 atoms): 23 s on one shared H100.", "rev-vdW-DF2 relaxation of a slab, 5 runs (96 to 107 atoms): 72 to 729 s each on 16 vCPUs (AMD EPYC, Intel Xeon).", "rev-vdW-DF2 single point on a slab, with a search for lower electronic states, 3 runs (96 to 107 atoms): 53 to 616 s each on 16 vCPUs (AMD EPYC, Intel Xeon).", "r²SCAN+rVV10 single point on a slab, with a search for lower electronic states, 2 runs (96 to 107 atoms): 141 to 416 s each on 16 vCPUs (AMD EPYC, Intel Xeon).", "optB88-vdW single point on a slab, with a search for lower electronic states, 2 runs (96 to 107 atoms): 53 to 133 s each on 16 vCPUs (AMD EPYC).", "RPBE single point on a slab, with a search for lower electronic states, 2 runs (96 to 107 atoms): 75 to 125 s each on 16 vCPUs (Intel Xeon).", "rev-vdW-DF2 force constants of an adsorbate by finite differences in the DFT code, 2 runs (107 atoms): 1,099 to 1,142 s each on 16 vCPUs (AMD EPYC)."]}